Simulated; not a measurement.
{"formula": "La2MgNiO6", "space_group": "C2/m", "property": "refractive index and optical absorption", "method": {"name": "r²SCAN+U by independent particles, moved to HSE06's gap, without excitons, local fields, phonons or spin–orbit coupling", "program": "dft"}, "notes": ["r²SCAN+U misplaces the f levels of La, so the transitions from or to them are unreliable.", "The onsets share the error of HSE06's gap. In our tests on eight compounds of Cr, Fe, Co or Ni without moments, HSE06's gap was always wider than the measured one, by 0.5 to 2.3 eV, about as much as it lay above plain r²SCAN's.", "Coordinates of k are in the reciprocal axes of the conventional cell.", "The remaining notes are on the crystal's structure and ground state.", "In a compound of low-spin Fe, Co or Ni without moments, the gap in r²SCAN+U can be too wide as well as too narrow."], "caution": "Some of these results are doubtful; see the notes after them.", "values": {"refractive_index_at_long_wavelengths": 2.35, "electronic_permittivity": 5.54, "refractive_index_at_589_nm": 2.51, "refractive_index_at_589_nm_by_polarisation": {"along b": 2.49, "at 54° from a": 2.5, "at 19° from c": 2.53}, "birefringence_at_long_wavelengths": 0.032, "birefringence_at_589_nm": 0.04, "abbe_number": 10, "onset_of_direct_absorption_at_1_per_μm_eV": 3.06, "onset_above_band_gap_eV": 0.39, "onset_of_direct_absorption_at_10_per_μm_eV": 3.41, "direct_absorption_at_589_nm_per_μm": 0, "efficiency_of_an_ideal_solar_cell_0.5_μm_thick_by_direct_absorption_percent": 3.4}, "structure": {"cell": {"a": 9.404, "b": 5.417, "c": 5.49, "beta": 125.39}, "sites": [["La", "4i", 0.2491, 0, 0.7461], ["Mg", "2a", 0, 0, 0], ["Ni", "2d", 0, 0.5, 0.5], ["O", "4i", 0.2603, 0, 0.2005], ["O", "8j", 0.032, 0.2585, 0.2935]], "relaxed_in": "r²SCAN+U (U = 2.4 eV on Ni)", "starting_structure": "a calculated one from the Alexandria database"}, "ground_state": {"method": "r²SCAN+U", "program": "dft", "energy_above_hull_meV_per_atom": 0, "magnetic_order": "none"}, "notes_on_the_results": {"notes": ["The shift to HSE06's gap, of 1.17 eV, is probably set by d or f levels. It would then be false for the other transitions, and this spectrum far from the real one.", "Every transition is moved up by 1.17 eV, which makes the least direct gap 2.89 eV, as in HSE06. The band gap in HSE06 is 2.67 eV, and without phonons nothing is absorbed between the two.", "The transition across r²SCAN+U's least direct gap, at the zone-boundary point k = (1, 0, 0), is forbidden or nearly so: its Kane energy 2|p|²/m is under 0.01 eV. The first transition at that point whose mean Kane energy is 1 eV or more lies 2.55 eV higher.", "The polarisations' onsets lie close together: their spread, from where one reaches 1 per μm to where all do, is 0.04 eV.", "Up to 10 eV, the mean ε₂, smoothed by 0.1 eV, has peaks of 10 at 3.8 eV and 5.4 at 7.3 eV.", "Sunlight (AM1.5G) offers 4.3 mA/cm² above the band gap of 2.67 eV, of which a film 500 nm thick on a mirror, with no reflection at its front, absorbs 1.6 by direct transitions. With only the radiative loss of a perfect absorber with that gap, a film's efficiency would be 3.4%.", "If this gap lies between the filled and the empty d levels of Ni, HSE06 may overstate it, since in pyrite it sets such levels over 1 eV farther apart than GW does (Zhang and Jiang, 2021, Front. Chem. 9, 747972). The onsets would then be too high, and the index too low."], "on_the_method": {"known_error": "In our test on pyrite, in which so large a shift was set by d levels, this method put the edge of absorption over 1 eV too high."}}, "run_times": {"this_property": ["HSE06 single point with band energies (10 atoms, 75 k-points, bands at 6 k-points): 13 s on 16 vCPUs (AMD EPYC).", "r²SCAN+U single point with independent-particle optics (10 atoms, 7×7×7 k-mesh, 99 bands, k·p interpolation between the k-points): 92 s on 4 vCPUs (AMD EPYC).", "r²SCAN+U single point with independent-particle optics (10 atoms, 7×7×7 k-mesh, 1 k-point for the optics, 44 empty bands): 31 s on 4 vCPUs (AMD EPYC).", "Together these used 12 vCPU-minutes."]}}